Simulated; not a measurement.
{"formula": "Rb3SmTb2S6", "space_group": "C2/m", "property": "relaxed structure and formation energy", "method": {"name": "r²SCAN+rVV10", "program": "our DFT code"}, "notes": ["A learned potential took the relaxation's first steps, and DFT finished it. No distortion of lower symmetry was looked for, except any that an order of spins or orbitals brings, so the crystal may be unstable against one.", "The hull is built from a list of measured and predicted phases of these elements, in the same method. Most of those were relaxed by a learned potential and then loosely by DFT, which in a few left the potential's cell as it was.", "A label such as Rb1 counts that element's sites, in the structure's order.", "The formation energy is relative to bcc Rb, rhombohedral Sm, hcp Tb (taken without spin, though weak 5d moments would lower that metal by about 20 meV per atom in r²SCAN with 4f frozen) and orthorhombic S₈.", "Our list of phases has no other structure of this formula, so none was compared.", "Sm and Tb are calculated as trivalent, with their 4f electrons held in the core, so those moments and levels are left out. Their PAW files are pslibrary's, regenerated with an added f projector that was set by agreement with VASP.", "Holding 4f in the core leaves false steps in formation energy from one lanthanide to the next. The energy above the hull mostly cancels these steps. A frozen 4f shell overstates the lanthanides' contraction. In our r²SCAN tests against measured cells, insulators' volumes were typically 2% too large with Pr or Nd and 1 to 2% too small with Dy to Tm, against 0.5% too large with Y, La or Lu. Sm's empty 4f level may really lie below the conduction band, and narrow the gap.", "The gap in r²SCAN+rVV10 is usually too narrow, unless a real 4f level lies inside it."], "values": {"formation_energy_eV_per_atom": -2.17, "energy_above_hull_meV_per_atom": 1, "band_gap_eV": 2.56, "gap_is_direct": false, "least_direct_gap_eV": 2.91, "density_g_per_cm3": 4.62, "volume_Å3_per_atom": 27.49, "magnetic_order_without_4f_moments": "none", "dimensions_of_bonding": 3, "is_polar": false, "nearest_neighbours_Å": {"Tb–S": 2.78, "Sm–S": 2.81, "Rb–S": 3.29}, "neighbours": {"Rb1": "6 S (2 at 3.29 and 4 at 3.32 Å) [RbS₆ octahedron, angles 76 to 104°]", "Rb2": "6 S (2 at 3.29, 2 at 3.31 and 2 at 3.32 Å) [RbS₆ octahedron, angles 76 to 104°]", "Sm": "6 S at 2.81 Å [SmS₆ octahedron, angles 85 to 95°]", "Tb": "6 S at 2.78 Å [TbS₆ octahedron, angles 85 to 94°]", "S1": "2 Tb at 2.78 Å, 1 Sm at 2.81 Å and 3 Rb (1 at 3.29 and 2 at 3.31 Å)", "S2": "2 Tb at 2.78 Å, 1 Sm at 2.81 Å and 3 Rb (1 at 3.29 and 2 at 3.32 Å)"}, "lowest_mixture_of_other_formulas": [{"formula": "RbTbS2", "space_group": "R-3m", "share_of_atoms": 0.667, "formation_energy_eV_per_atom": -2.179, "structure_is_from": "the Materials Project"}, {"formula": "RbSmS2", "space_group": "R-3m", "share_of_atoms": 0.333, "formation_energy_eV_per_atom": -2.156, "structure_is_from": "the Materials Project"}], "energy_above_that_mixture_meV_per_atom": 1}, "structure": {"cell": {"a": 7.072, "b": 12.25, "c": 7.973, "beta": 107.2}, "sites": [["Rb", "2a", 0, 0, 0], ["Rb", "4g", 0, 0.3341, 0], ["Sm", "2d", 0, 0.5, 0.5], ["Tb", "4h", 0, 0.1667, 0.5], ["S", "4i", 0.2277, 0, 0.6955], ["S", "8j", 0.234, 0.3313, 0.6957]], "relaxed_in": "r²SCAN+rVV10", "before_relaxation": {"source": "a calculated one from the Alexandria database", "space_group": "C2/m", "cell": {"a": 7.141, "b": 12.368, "c": 8.06, "beta": 107.18}, "sites": [["Rb", "2a", 0, 0, 0], ["Rb", "4g", 0, 0.3338, 0], ["Sm", "2d", 0, 0.5, 0.5], ["Tb", "4h", 0, 0.1667, 0.5], ["S", "4i", 0.227, 0, 0.6935], ["S", "8j", 0.2333, 0.3312, 0.6935]]}}, "notes_on_the_results": {"notes": ["Through its 6 S, Sm shares edges with 6 Tb. Through its 6 S, Tb shares edges with 3 Sm and 3 Tb. That count leaves out Rb.", "No moments survive from a start with parallel spins.", "The band gap is indirect, from Γ to the zone-boundary point k = (0, 1, 0). The least direct gap lies at a point near k = (0.51, 0.34, −0.45). Here k is in the reciprocal axes of the conventional cell."], "on_the_method": {"known_error": "On compounds with a large volume per atom in our tests, it missed measured formation enthalpies by 0.06 eV per atom and volumes by 1.7% on average. Its competing phases and elements may have used any of our builds. Put on one zero, their energies agreed within 0.13 meV per atom in nine of ten, but about one magnetic run in fifty ended in another state."}}, "run_times": {"relaxation_and_ground_state": ["The learned potential PET-OMat, first guess at the structure, which DFT may not use (12 atoms): 12 s on 4 vCPUs (AMD EPYC).", "Our DFT code, r²SCAN+rVV10 single point (12 atoms, 30 k-points, spin-polarised): 39 s on 4 vCPUs (Intel Xeon).", "Our DFT code, r²SCAN+rVV10 single point (12 atoms, 108 k-points): 12 s on 16 vCPUs (Intel Xeon).", "Our DFT code, r²SCAN+rVV10 relaxation (12 atoms, 30 k-points, 4 steps): 8 s on 16 vCPUs (Intel Xeon).", "Our DFT code, r²SCAN+rVV10 single point with band energies, 3 runs (12 atoms, 30 k-points): from 9 s (bands at 47 k-points) to 10 s (bands at 60 k-points) on 16 vCPUs (Intel Xeon), summing to 29 s.", "Together these used 16 vCPU-minutes."]}}